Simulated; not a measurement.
{"formula": "La2NiPt3Ga4", "space_group": "P-4m2", "property": "optical response and colour of a metal", "method": {"name": "r²SCAN", "program": "dft", "known_error": "In our tests on 21 metals, its reflectance near 633 nm missed the measured one by 4 percentage points in the median, but by 19 to 28 in copper, TiN and AuAl₂, and in an earlier test by 38 in VN."}, "notes": ["The spectrum is that of independent particles, without local fields or spin–orbit coupling. The free electrons' damping isn't calculated, but taken as 0.1 eV. The transitions between bands are smeared by 0.1 eV, and their lifetimes, which would smooth peaks and dips, are left out.", "A reflectance is a flat surface's at normal incidence, and the colour is that of its mirror reflection in daylight. They and ε are means over polarisations. The film is free-standing and has that mean ε, and the sunlight is AM1.5G. The sphere is far smaller than the wavelength, and a value for a range is a mean over photon energy.", "r²SCAN misplaces the f levels of La, so the transitions from or to them are unreliable.", "The lowest plasmon is taken as the first energy at which ε₁ rises through zero with an ε₂ under 2, or under 5 if that zero is sharp. The strongest peak of energy loss can lie far higher. Over 8 eV ε₁ often grazes zero, so the plasmon can be many eV wide, and another zero could have counted. Its energy hasn't been tested against measurement."], "structure": {"cell": {"a": 4.349, "c": 10.108}, "sites": [["La", "2g", 0, 0.5, 0.2474], ["Ni", "1a", 0, 0, 0], ["Pt", "1b", 0.5, 0.5, 0], ["Pt", "2g", 0, 0.5, 0.6332], ["Ga", "1c", 0.5, 0.5, 0.5], ["Ga", "1d", 0, 0, 0.5], ["Ga", "2g", 0, 0.5, 0.8812]], "relaxed_in": "r²SCAN", "starting_structure": "a calculated one from the Alexandria database"}, "values": {"unscreened_plasma_energy_of_free_electrons_eV": 4.23, "least_unscreened_plasma_energy_over_polarisations_eV": 2.51, "polarisation_of_plasmon_and_onset": "across c", "lowest_plasmon_eV": 13.59, "interband_onset_eV": null, "reflectance_percent": {"450 nm": 48, "550 nm": 54, "633 nm": 56, "650 nm": 57}, "permittivity_at_633_nm": {"ε1": -4.4, "ε2": 15}, "interband_ε2": {"0.5 eV": 80, "0.75 eV": 53, "1 eV": 40, "1.25 eV": 20, "1.5 eV": 17, "2 eV": 15, "3 eV": 8.5, "5 eV": 7.4}, "plasmonic_quality_−ε1/ε2_at_633_nm": 0.28, "colour_CIELAB": {"L*": 78, "a*": 1, "b*": 6, "C*": 6}, "sunlight_absorbed_by_an_opaque_piece_percent": 38, "daylight_through_a_10_nm_film_percent": 32, "width_of_hyperbolic_range_eV": 0.0, "absorption_of_a_small_sphere_in_water_um2_per_um3": {"400 to 700 nm": 22, "700 to 1350 nm": 6.0}, "mean_interband_ε2_from_800_to_2500_nm": 38}, "ground_state": {"method": "r²SCAN", "program": "dft", "energy_above_hull_meV_per_atom": 12, "magnetic_order": "none"}, "notes_on_the_results": {"notes": ["The free electrons' plasma energy is 4.23 eV (4.9 across c and 2.5 along c). The plasmon is given for light polarised across c, where the crystal conducts best. That polarisation's ε₁ first rises through zero at 3.22 eV, but with an ε₂ of 8.3 that is too damped to count as a plasmon. The lowest zero that is sharp, or has little loss, is the plasmon at 13.59 eV.", "For light polarised across c, the ε₂ of the transitions between bands is already over 1 at 0.3 eV, the lowest energy that is looked at, so no onset is given. A clear window, in which it stays under 1 just above the plasmon, is looked for only where the plasmon lies under 5 eV.", "At 633 nm, depending on the polarisation, it reflects 55% across c and 58% along c, a contrast of 3 points.", "The absorption of a small sphere of it in water has no strong, clear peak between 0.5 and 5 eV, but rises to 60 μm² per μm³ by 5 eV. The sphere's plasmon needs ε₁ near −3.5 and a small ε₂.", "From 4.95 eV to 6.32 eV, ε₁ is negative for one polarisation and positive for another, and that is the widest of several such stretches. But to count as hyperbolic it has to be larger in size than ε₂ in both, and no such range is 0.05 eV wide. Within that stretch it comes nearest at 5.20 eV, where ε is 0.60 + 6.6i across c and −2.1 + 8.4i along c."]}, "run_times": {"this_property": ["r²SCAN single point with independent-particle optics (10 atoms, 294 k-points, 147-point k-mesh for the optics, 178 bands, k·p interpolation between the k-points): 1.8 min on 4 vCPUs (AMD EPYC)."]}}